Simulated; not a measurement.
{"formula": "RhPb", "space_group": "P6/mmm", "property": "relaxed structure and ground state", "method": {"name": "MS2", "program": "VASP 6.6.1", "in_general": "The crystal is relaxed with density functional theory in VASP, a plane-wave PAW code, using MS2, a meta-GGA functional, with spin. DFT starts from a learned potential's guess (PET-MAD or PET-OMat) where that lies near the starting structure, and from the starting structure too where the guess goes far. A few collinear magnetic orders are tried wherever a moment survives, and the relaxation keeps the starting symmetry unless such an order lowers it. All this is at 0 K, for perfectly ordered crystals, without zero-point energy, spin–orbit coupling, a Hubbard U or long-range dispersion forces. VASP gives the energies, forces and stresses, and our own optimiser moves the atoms and the cell, with the stress corrected for the finite cutoff. In our tests, runs on one structure settled in states up to 0.17 eV per atom apart, and volumes were up to 8% too small."}, "values": {"volume_Å3_per_atom": 20.52, "density_g_per_cm3": 12.55, "formation_energy_eV_per_atom": -0.105, "band_gap_eV": 0.0, "magnetic_order": "none"}, "structure": {"cell": {"a": 5.654, "c": 4.448}, "sites": [["Rh", "3f", 0.5, 0, 0], ["Pb", "1a", 0, 0, 0], ["Pb", "2d", "1/3", "2/3", 0.5]], "relaxed_in": "MS2", "starting_structure": "a measured one from the Crystallography Open Database", "before_relaxation": {"space_group": "P6/mmm", "cell": {"a": 5.678, "c": 4.428}, "sites": [["Rh", "3f", 0.5, 0, 0], ["Pb", "1a", 0, 0, 0], ["Pb", "2d", "1/3", "2/3", 0.5]]}}, "measured": ["Measured at an unlisted temperature: a = 5.678 Å and c = 4.428 Å (Zeitschrift für Metallkunde 63, 751, 1972; COD 1537877). The relaxed volume is 0.4% smaller."], "notes_on_the_results": {"notes": ["Relaxed RhPb: space group P6/mmm, 6 atoms in the primitive cell, 20.52 Å³ per atom, 12.55 g/cm³", "Neighbours: Rh has 6 Pb (4 at 2.76 and 2 at 2.83 Å) and 4 Rh at 2.83 Å. Pb1 has 6 Rh at 2.83 Å. Pb2 has 6 Rh at 2.76 Å and 3 Pb at 3.26 Å.", "Formation energy: −0.105 eV per atom, from fcc Rh (space group Fm-3m) and fcc Pb (space group Fm-3m).", "Magnetism: no moments. No lower state came from starting with parallel spins.", "Band gap (MS2): none, so it is a metal. The density of states at the Fermi level, averaged over about 0.1 eV, is 0.31 per eV per atom."]}, "run_times": {"this_calculation": ["VASP, MS2 single point, 4 runs (6 atoms): from 72 s (252 k-points, light settings) to 2.4 min (252 k-points, spin-polarised, light settings) on 4 vCPUs, summing to 6.9 min.", "The learned potential PET-OMat, finite-difference Hessian to precondition DFT's relaxation, 2 runs (6 atoms): 8 s each on 4 vCPUs (AMD EPYC).", "VASP, MS2 relaxation (6 atoms, 189 k-points, 3 steps): 3.9 min on 4 vCPUs (Intel Xeon).", "VASP, MS2 relaxation (6 atoms, 441 k-points, 3 steps): 3.0 min on 16 vCPUs (Intel Xeon).", "VASP, MS2 single point with band energies (6 atoms, 441 k-points, bands at 106 k-points): 2.3 min on 16 vCPUs (Intel Xeon).", "Together these used 2.2 vCPU-hours."]}}